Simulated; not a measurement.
{"formula": "MgCd3O4", "space_group": "Pmmm", "property": "point defect", "of": {"defect": "Al on Mg's site"}, "method": {"name": "r²SCAN supercell at one k-point, searched from several starting structures in PBEsol, corrected for its size, and set against HSE06's band edges", "program": "VASP 6.6.1, with our DFT code for the band edges and the permittivity, and pydefect 0.10.1 for the correction"}, "notes": ["Charges from +1 to −1 were calculated, in a supercell of 80 atoms whose images lie 10.3 Å apart. There, at one mean-value k-point, away from Γ, VASP relaxed ten defect structures with PBEsol, and then, with r²SCAN, the best at each charge that the defect held. A relaxation stops, often at its first step in the second functional, once it is predicted to gain under 4 meV more in the first or 8 meV in the second, and that gain is counted. One that runs out of steps may have up to 50 meV left. The size correction (after Kumagai and Oba) uses a static permittivity of 17 to 71 by axis.", "Only the nearest neighbours are listed, so longer bonds may be left out.", "The remaining notes are on the crystal's structure and ground state.", "The gap of an oxide of Zn, Cd, In or tetravalent Sn in r²SCAN is often half the real one."], "caution": "Some of these results are doubtful; see the notes after them.", "values": {"host_band_gap_eV": 1.29, "stable_charges": [1, 0], "further_charges_may_be_stable": true, "transition_levels": [{"charges": "+1/0", "above_valence_band_eV": 1.28, "below_conduction_band_eV": 0.0, "kind": "shallow donor"}], "formation_energy_with_fermi_level_at_valence_band_top_eV": {"+1": -1.28, "0": 0.01}, "formation_energy_with_fermi_level_in_mid_gap_eV": -0.63, "growth_for_these_energies": {"favours_the_defect": "most", "chemical_potentials_from_elements_at_0_K_eV": {"Al": -4.65, "Mg": -3.43}, "in_equilibrium_with": ["the phases into which the crystal would decompose, in its place", "elemental Cd", "solid CdO from the Materials Project", "solid MgO from the Materials Project", "solid MgAl₂O₄ from the Materials Project"]}}, "structure": {"cell": {"a": 3.233, "b": 4.614, "c": 6.56}, "sites": [["Mg", "1a", 0, 0, 0], ["Cd", "1c", 0, 0, 0.5], ["Cd", "2t", 0.5, 0.5, 0.2448], ["O", "1e", 0, 0.5, 0], ["O", "1g", 0, 0.5, 0.5], ["O", "2s", 0.5, 0, 0.2247]], "relaxed_in": "r²SCAN", "starting_structure": "a calculated one from the Open Quantum Materials Database"}, "ground_state": {"method": "r²SCAN", "program": "our DFT code", "energy_above_hull_meV_per_atom": 66, "magnetic_order": "none"}, "notes_on_the_results": {"notes": ["Aligned by the mean electrostatic potential, HSE06's valence-band top lies 0.72 eV below r²SCAN's, and its conduction-band bottom 0.12 eV above r²SCAN's, whose gap is 0.44 eV with the supercell's settings. Unless it is said below, a deep level stays put while those edges move, so its depth changes by that edge's shift.", "The level (+1/0) is shallow: no deeper state of its electron was found by a search that began in PBEsol, and a hydrogen-like model with a calculated band mass of 0.19 free-electron masses binds it by under 0.01 eV.", "At a charge of +1, it has 6 O at 1.91 to 2.06 Å, where Mg had 6 O at 2.19 to 2.31 Å.", "These energies put the crystal 66 meV per atom above its competing phases of other formulas, so it is taken as level with them, which narrows the chemical potentials' range or fixes them.", "At a charge of −1 the extra electrons spread widely from each of the search's usual starting structures that settled in PBEsol, whose conduction band lies too low. So four distorted starting structures were relaxed again at a k-point where that band lies 1.06 eV higher. None gave a settled structure with those electrons localised in the gap. A DX centre isn't ruled out.", "O₂ is taken as no richer than at 1000 K and 1 bar, and all else is at 0 K. With the Fermi level less than 1.28 eV above the valence-band top its energy is below zero, so it would form until it had pushed the Fermi level back. No growth is in equilibrium with so unstable a crystal. Its own atoms' chemical potentials are on average 0.07 eV higher than those that are used, and one element's may be many times that, which would shift the formation energies, but not the levels.", "Another form of this crystal is 5 meV per atom lower, so this one may be unstable to a distortion that this supercell can't hold."], "on_the_method": {"known_error": "Twenty donors' levels were 0.15 eV from measured ones on average, but the seven deeper than 0.1 eV were 0.4 off and the worst 1.4; formation energies were 0.5 eV off for Schottky and Frenkel pairs, nearly all in halides, and a like calculation of neutral oxygen vacancies was 0.8 eV off."}}, "run_times": {"this_property": ["Our DFT code, r²SCAN single point (8 atoms, 96 k-points): 7 s on 4 vCPUs (Intel Xeon).", "Our DFT code, HSE06 single point with band energies (8 atoms, 144 k-points, bands at 3 k-points): 56 s on 16 vCPUs (Intel Xeon).", "Our DFT code, r²SCAN single point with band energies (8 atoms, 250 k-points, bands at 4 k-points): 12 s on 4 vCPUs (Intel Xeon).", "Our DFT code, r²SCAN DFPT Γ-point phonons, permittivity and Born charges with their ground state (8 atoms, 360 k-points, further k-points of its own for the field's response): 77 s on 16 vCPUs (Intel Xeon).", "Our DFT code, r²SCAN DFPT Γ-point phonons with their ground state (8 atoms, 1,540 k-points): 74 s on 16 vCPUs (Intel Xeon).", "pydefect, finite-size charge corrections, 9 runs: 2 to 3 s each on 4 vCPUs (AMD EPYC), summing to 25 s.", "Its runs, timed or not, include those on the perfect crystal, and any on an element, but not those behind its hull of competing phases."]}}